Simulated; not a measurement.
{"series": "CHCCHC*, on the clean faces of conductors", "what_changes": "the face", "about": "These values are gathered from the members' own records, and the series may have further members that aren't given here. A pair of members is compared in the methods that have both. The methods disagree on it if two put it in opposite orders, each by more than any stated margin, and it's otherwise too close to tell if one is within that margin. Signs are counted likewise. A percentage is null where the mean size is within the margin. Agreement between methods doesn't show that they're right.", "quantities": [{"quantity": "the energy of 4 CH4(g) → CHCCHC* + 7 H2(g), in eV", "methods_and_checks": ["Plane-wave PAW DFT. rev-vdW-DF2 made the structures and vibrations, from starts that learned potentials proposed, and r²SCAN+rVV10, optB88-vdW and RPBE are single points on those structures. optB88-vdW is close kin to rev-vdW-DF2, so their agreement shows little, and RPBE has no dispersion, so it binds large fragments too weakly. A star marks what is adsorbed. Each fragment is alone in its cell on a clean face, where a film that grows is crowded and rough. Energies are electronic, with no zero-point energy unless they say so. Against 9 binding energies of H, O and small molecules on Ru, Rh and Ir, derived from measurements, the mean absolute error was 0.33 eV (29% of the mean size) in rev-vdW-DF2, 0.49 (43%) in r²SCAN+rVV10, 0.33 (29%) in optB88-vdW and 0.29 (25%) in RPBE. In rev-vdW-DF2, all of them were too strong. RPBE's error is mostly that of NH₃ and two alkanes, which it binds too weakly or not at all. In rev-vdW-DF2, 7 differences between them of over 0.2 eV (0.61 on average) were 25% off, and 100% had the right sign. So rev-vdW-DF2 missed our pass mark (0.2 eV and 25%, with differences under 50% off and 85% right in sign). Trends between faces are barely tested. No measured case had a halogen, a precursor or a large ligand, or was on Mo or a compound."], "members": [{"member": "Co(0001)", "rev-vdW-DF2": 4.6, "r²SCAN+rVV10": 5.53, "optB88-vdW": 4.78, "RPBE": 6.24}, {"member": "Cu(111)", "rev-vdW-DF2": 7.48, "r²SCAN+rVV10": 7.73, "optB88-vdW": 7.56, "RPBE": 8.82}, {"member": "HfSi(210)", "rev-vdW-DF2": 5.08, "r²SCAN+rVV10": 5.75, "optB88-vdW": 5.09, "RPBE": 6.43}, {"member": "Ir(100)", "rev-vdW-DF2": 3.52, "r²SCAN+rVV10": 3.87, "optB88-vdW": 3.71, "RPBE": 4.94}, {"member": "Ir(111)", "rev-vdW-DF2": 4.25, "r²SCAN+rVV10": 4.56, "optB88-vdW": 4.47, "RPBE": 5.68}, {"member": "Ir(211)", "rev-vdW-DF2": 3.96, "r²SCAN+rVV10": 4.26, "optB88-vdW": 4.17, "RPBE": 5.44}, {"member": "IrAl(110)", "rev-vdW-DF2": 5.51, "r²SCAN+rVV10": 5.96, "optB88-vdW": 5.63, "RPBE": 6.82}, {"member": "Ni(111)", "rev-vdW-DF2": 4.85, "r²SCAN+rVV10": 5.48, "optB88-vdW": 5.01, "RPBE": 6.37}, {"member": "NiSi(010)", "note": "It moves an atom of the slab by 1.18 Å, so it doesn't simply lie on the face as that was cut.", "rev-vdW-DF2": 5.3, "r²SCAN+rVV10": 5.71, "optB88-vdW": 5.34, "RPBE": 6.53}, {"member": "Rh(100)", "rev-vdW-DF2": 3.78, "r²SCAN+rVV10": 4.13, "optB88-vdW": 3.97, "RPBE": 5.24}, {"member": "Rh(111)", "rev-vdW-DF2": 4.37, "r²SCAN+rVV10": 4.73, "optB88-vdW": 4.55, "RPBE": 5.84}, {"member": "Ru(0001)", "rev-vdW-DF2": 3.69, "r²SCAN+rVV10": 4.09, "optB88-vdW": 3.87, "RPBE": 5.13}, {"member": "Ru(10-11)", "rev-vdW-DF2": 3.28, "r²SCAN+rVV10": 3.67, "optB88-vdW": 3.48, "RPBE": 4.72}, {"member": "Ru(10-15)", "rev-vdW-DF2": 3.61, "r²SCAN+rVV10": 4.01, "optB88-vdW": 3.79, "RPBE": 5.11}, {"member": "RuAl(110)", "rev-vdW-DF2": 4.58, "r²SCAN+rVV10": 4.98, "optB88-vdW": 4.74, "RPBE": 5.88}, {"member": "θ-CuAl₂(001)", "note": "It moves distant atoms of the slab by up to 0.55 Å, so its energy may include a change of the face itself.", "rev-vdW-DF2": 5.79, "r²SCAN+rVV10": 6.53, "optB88-vdW": 5.62, "RPBE": 6.86}, {"member": "θ-CuAl₂(101)", "rev-vdW-DF2": 6.42, "r²SCAN+rVV10": 7.04, "optB88-vdW": 6.34, "RPBE": 7.8}], "agreement": {"margin": 0.05, "all methods but RPBE": {"on_each_member's_sign": {"agree": 17, "disagree": 0}, "on_each_pair's_order": {"agree": 131, "disagree": 0, "too_close_to_tell": 5}}, "all methods": {"on_each_member's_sign": {"agree": 17, "disagree": 0}, "on_each_pair's_order": {"agree": 129, "disagree": 0, "too_close_to_tell": 7}}, "r²SCAN+rVV10 against rev-vdW-DF2": {"on_each_member's_sign": {"agree": 17, "disagree": 0}, "on_each_pair's_order": {"agree": 132, "disagree": 0, "too_close_to_tell": 4}, "mean_difference": 0.468, "mean_absolute_difference_as_percent_of_the_mean_size": 9.9, "mean_absolute_difference_in_changes_between_members_as_percent_of_their_mean_size": 15.5}, "optB88-vdW against rev-vdW-DF2": {"on_each_member's_sign": {"agree": 17, "disagree": 0}, "on_each_pair's_order": {"agree": 134, "disagree": 0, "too_close_to_tell": 2}, "mean_difference": 0.121, "mean_absolute_difference_as_percent_of_the_mean_size": 3.2, "mean_absolute_difference_in_changes_between_members_as_percent_of_their_mean_size": 8.9}, "RPBE against rev-vdW-DF2": {"on_each_member's_sign": {"agree": 17, "disagree": 0}, "on_each_pair's_order": {"agree": 132, "disagree": 0, "too_close_to_tell": 4}, "mean_difference": 1.4, "mean_absolute_difference_as_percent_of_the_mean_size": 29.7, "mean_absolute_difference_in_changes_between_members_as_percent_of_their_mean_size": 11.1}}}]}